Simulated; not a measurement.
{"formula": "Ba2SrTeO6", "space_group": "R-3", "property": "point defect", "of": {"defect": "F on O's site"}, "method": {"name": "r²SCAN supercell at one k-point, searched from several starting structures in PBEsol, relaxed in VASP, given its energies by single points in our DFT code, corrected for its size, and set against HSE06's band edges", "program": "VASP 6.6.1 for the supercells' structures, with our DFT code for their energies, our DFT code for the band edges and the permittivity, and pydefect 0.10.1 for the correction", "known_error": "Twenty donors' levels were 0.15 eV from measured ones on average, but the seven deeper than 0.1 eV were 0.4 off and the worst 1.4; formation energies were 0.5 eV off for Schottky and Frenkel pairs, nearly all in halides, and a like calculation of neutral oxygen vacancies was 0.8 eV off. All those tests but the oxygen vacancies' had VASP's energies for the supercells, and not our DFT code's. The cells weren't relaxed again in our DFT code, which would usually change the energies only slightly. A capture's relaxation and emission peak are more sensitive to that."}, "notes": ["Charges from +1 to −1 were calculated, in a supercell of 60 atoms whose images lie 10.4 Å apart. There, at one mean-value k-point, away from Γ, VASP relaxed eleven defect structures with PBEsol, and then, with r²SCAN, the best at each charge that the defect held. A relaxation stops, often at its first step in the second functional, once it is predicted to gain under 4 meV more in the first or 8 meV in the second, and that gain is counted. One that runs out of steps may have up to 50 meV left. The size correction (after Kumagai and Oba) uses a static permittivity of 15.0 to 19.5 by axis.", "The remaining notes are on the crystal's structure and ground state.", "The gap in r²SCAN is typically 20 to 30% too narrow, by our tests."], "caution": "Some of these results are doubtful; see the notes after them.", "structure": {"cell": {"a": 6.113, "c": 14.745}, "sites": [["Ba", "6c", 0, 0, 0.2516], ["Sr", "3a", 0, 0, 0], ["Te", "3b", 0, 0, 0.5], ["O", "18f", 0.0399, 0.4721, 0.2422]], "relaxed_in": "r²SCAN", "starting_structure": "a calculated one from the Materials Project"}, "values": {"host_band_gap_eV": 5.28, "stable_charges": [1, -1], "transition_levels": [{"charges": "+1/-1", "above_valence_band_eV": 3.62, "below_conduction_band_eV": 1.66}], "formation_energy_with_fermi_level_at_valence_band_top_eV": {"+1": -1.75, "0": 2.09, "-1": 5.49}, "formation_energy_with_fermi_level_in_mid_gap_eV": 0.89, "growth_for_these_energies": {"favours_the_defect": "most", "chemical_potentials_from_elements_at_0_K_eV": {"F": -4.04, "O": -2.0}, "in_equilibrium_with": ["elemental Te", "solid BaF₂ from the Materials Project", "solid SrF₂ from the Materials Project"]}, "capture_of_a_carrier": {"charge_before": -1, "captures": "hole", "zero_phonon_line_eV": 3.4, "relaxation_energy_eV": null, "mean_phonon_energy_meV": null, "huang_rhys_factor": null, "classical_barrier_to_nonradiative_capture_eV": null, "emission_peak_if_radiative_eV": null, "emission_width_at_300_K_eV": null}}, "ground_state": {"method": "r²SCAN", "program": "our DFT code", "energy_above_hull_meV_per_atom": 0, "magnetic_order": "none"}, "notes_on_the_results": {"notes": ["Aligned by the mean electrostatic potential, HSE06's valence-band top lies 0.80 eV below r²SCAN's, and its conduction-band bottom 0.24 eV above r²SCAN's, whose gap is 4.24 eV with the supercell's settings. These values leave out spin–orbit coupling, which hardly changes the ground state's gap. Unless it is said below, a deep level stays put while those edges move, so its depth changes by that edge's shift.", "The formation energies and levels are from single points in our DFT code with r²SCAN, at the same k-point, on the structures that VASP relaxed: the perfect cell's and the defect's at charges of +1, 0 and −1. The elements' energies are our DFT code's too, as the chemical potentials are. The structures, the spins, the orbitals that decide which states count and the relaxation that follows a capture are VASP's. So are r²SCAN's own gap and band edges above, and the energy by which the perfect crystal traps a carrier, which therefore compares only roughly with the energies here.", "The level (+1/−1) takes more than one electron at once (negative U), and there the charge 0 lies 0.22 eV higher.", "At a charge of +1, it has 1 Te at 2.14 Å, 1 Sr at 2.42 Å and 2 Ba at 2.78 to 3.10 Å, where O had 1 Te at 1.93 Å, 1 Sr at 2.41 Å and 2 Ba at 2.78 to 3.10 Å. At a charge of −1, it has 1 Sr at 2.27 Å, 2 Ba at 2.54 Å, 1 Te at 2.69 Å and 1 O at 2.75 Å, where O had 1 Te at 1.93 Å, 1 Sr at 2.41 Å and 1 Ba at 2.78 Å, and lies 1.1 Å off the site.", "At a charge of −1 the defect can capture a hole from the valence-band top, which frees 3.40 eV. The energy that the atoms then give to phonons is too sensitive to the small forces that were left on the initial structure, so it isn't given, and nor is what follows from it. Any error in HSE06's gap passes into these energies. This capture is at the level (0/−1), 3.40 eV above the valence-band top and 1.88 eV below the conduction-band bottom. That isn't among the levels above, since the state at a charge of 0 misses being stable by 0.22 eV where it comes nearest. In that state, with one unpaired electron and 89% of the atoms' spin on one Te and four O, it has 1 Sr at 2.30 Å, 1 Te at 2.47 Å and 2 Ba at 2.60 to 2.79 Å, where O had 1 Te at 1.93 Å, 1 Sr at 2.41 Å and 1 Ba at 2.78 Å, and lies 0.6 Å off the site. The hole is taken from its band's edge, though by this method it first traps itself in this crystal, by 0.64 eV, which would lower the zero-phonon line by as much.", "F₂ and O₂ are taken as no richer than at 1000 K and 1 bar, and all else is at 0 K. With the Fermi level less than 1.75 eV above the valence-band top its energy is below zero, so it would form until it had pushed the Fermi level back.", "Only the nearest neighbours are listed, so longer bonds may be left out. HSE06 often makes so wide a gap too narrow, by a few tenths of an eV or, in the widest, by over 2 eV, so levels may lie further from one edge or both than is given, and one just inside the true gap may be missed. The edges' error also passes into the formation energies of charged states, and of those with a shallow or localised carrier."]}, "run_times": {"this_property": ["Our DFT code, r²SCAN single point, 5 runs: from 6 s (10 atoms, 4×4×4 k-mesh) to 49 s (60 atoms, 1 k-point, spin-polarised) on 4 vCPUs, summing to 2.0 min.", "Our DFT code, HSE06 single point with band energies (10 atoms, 3×3×3 k-mesh, bands at 4 k-points): 30 s on 16 vCPUs (AMD EPYC).", "Our DFT code, r²SCAN single point with band energies (10 atoms, 5×5×5 k-mesh, bands at 4 k-points): 7 s on 4 vCPUs (AMD EPYC).", "Our DFT code, r²SCAN DFPT Γ-point phonons, permittivity and Born charges with their ground state (10 atoms, 4×4×4 k-mesh, further k-points of its own for the field's response): 24 s on 16 vCPUs (AMD EPYC).", "pydefect, finite-size charge corrections, 11 runs: 2 to 3 s each on 4 vCPUs, summing to 25 s.", "Its runs, timed or not, include those on the perfect crystal, and any on an element, but not those behind its hull of competing phases."]}}